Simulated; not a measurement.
{"formula": "Rb2ThCl8", "space_group": "C2/m", "property": "Bader charges", "method": {"name": "r²SCAN+rVV10, with Bader's analysis of the density", "program": "our DFT code", "known_error": "In our tests on over 100 crystals, our DFT code's and VASP's mean charges of an element differed by 0.01 e in the median, and by about 0.3 e at most, in perchlorates, where our DFT code's match a calculation with all the electrons."}, "notes": ["Sites are numbered by element in the order of the structure's list, and are given only where an element's atoms differ by 0.05 e or more.", "A Bader charge is not an oxidation state: in a salt it's usually smaller, and in an alloy it also counts how the atoms share the space.", "Our own script averages the atoms' charges, and gives any maximum of the density on a bond between two like atoms of a non-metal or metalloid to those atoms.", "The values leave out spin–orbit coupling.", "The remaining notes are on the crystal's structure and ground state.", "The gap of a halide in r²SCAN+rVV10 is typically 25 to 35% too narrow, by our tests."], "caution": "The crystal's structure or ground state is in some doubt; see the notes after the results.", "values": {"mean_charges_e": {"Rb": 0.89, "Th": 2.63, "Cl": -0.55}, "charges_of_unlike_sites_e": {"Cl1": -0.66, "Cl2": -0.08, "Cl3": -0.73}, "mean_basin_volumes_Å3": {"Rb": 28.9, "Th": 20.2, "Cl": 34.4}}, "structure": {"cell": {"a": 10.344, "b": 9.219, "c": 8.367, "beta": 112.86}, "sites": [["Rb", "4i", 0.2398, 0, 0.6218], ["Th", "2a", 0, 0, 0], ["Cl", "4i", 0.2634, 0, 1.0122], ["Cl", "4i", 0.4291, 0, 0.3733], ["Cl", "8j", 0.0706, 0.1938, 0.2618]], "relaxed_in": "r²SCAN+rVV10", "starting_structure": "a calculated one from the Alexandria database"}, "ground_state": {"method": "r²SCAN+rVV10", "program": "our DFT code", "energy_above_hull_meV_per_atom": 73, "magnetic_order": "none"}, "notes_on_the_results": {"notes": ["The basins leave out 4% of the cell, where the density is under 0.001 electrons per bohr³.", "The remaining notes are on the crystal's structure and ground state.", "The crystal's relaxation moved far from the starting structure."]}, "run_times": {"this_property": ["Our DFT code, r²SCAN+rVV10 single point with Bader charges (11 atoms, 96 k-points): 7 s on 16 vCPUs (AMD EPYC)."]}}